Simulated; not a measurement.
{"formula": "MnFeCl5", "space_group": "C2/c", "property": "band gap", "method": {"name": "HSE06, without phonons or spin–orbit coupling", "program": "dft", "known_error": "In our tests on 44 magnetic insulators of 3d metals, HSE06 missed the measured gap, mostly an edge of absorption, by 0.7 eV on average, and was usually too wide."}, "notes": ["The least direct gap is taken within one spin.", "Coordinates of k are in the reciprocal axes of the conventional cell.", "The remaining notes are on the crystal's structure and ground state.", "r²SCAN+U+rVV10 can choose the wrong magnetic order, or give one to a crystal that really has none."], "structure": {"cell": {"a": 9.672, "b": 9.164, "c": 9.34, "beta": 118.78}, "sites": [["Mn", "4a", 0, 0, 0], ["Fe", "4e", 0, 0.4039, 0.25], ["Cl", "4e", 0, 0.9253, 0.25], ["Cl", "8f", 0.0336, 0.273, 0.4632], ["Cl", "8f", 0.2047, 0.4472, 0.8407]], "relaxed_in": "r²SCAN+U+rVV10 (U = 1.7 eV on Mn and 2.5 eV on Fe)", "starting_structure": "a calculated one from the Alexandria database"}, "values": {"band_gap_eV": 1.81, "gap_type": "indirect", "valence_top_at": "Γ", "conduction_bottom_at": "zone-boundary point k = (0, 1, 0)", "least_direct_gap_eV": 1.91, "least_direct_gap_at": "Γ", "sizes_of_the_largest_moments_within_atomic_spheres_μB": {"Mn": 4.4, "Fe": 3.91, "Cl": 0.12}}, "ground_state": {"method": "r²SCAN+U+rVV10", "program": "dft", "energy_above_hull_meV_per_atom": 70, "band_gap_eV": 1.14, "magnetic_order": "ferrimagnetic"}, "notes_on_the_results": {"notes": ["Both edges belong to the spin of the positive moments."]}, "run_times": {"this_property": ["HSE06 single point with band energies (14 atoms, 30 k-points, bands at 4 k-points, spin-polarised): 56 s on 16 vCPUs (Intel Xeon)."]}}